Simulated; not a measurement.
{"material": "amorphous As₄₇Se₅₃", "nominal_atomic_percent": {"As": 47.0, "Se": 53.0}, "how_its_cells_were_made": "A learned potential (a NEP) cooled 6 melts of about 100 atoms (starting temperature 1200 K) at 0.7 K/ps, under 0.3 GPa, and another, PET-MAD, annealed them. VASP, in r²SCAN+rVV10 without spin, then relaxed each glass's atoms and volume at 0 K. The melts were cooled under a load, which was chosen to bring six trial glasses near their measured densities. So fast a quench leaves more disorder than a real glass has, and the composition may really crystallise or unmix.", "cell": "Number 2 of 6. One cell's values scatter about the glass's.", "atoms_in_the_cell": {"As": 48, "Se": 54}, "structure": {"method": "A learned potential's quench, last relaxed in r²SCAN+rVV10 by our DFT code.", "cubic_cell_side_angstrom": 14.494, "positions_angstrom": {"As": [[6.6, 3.62, 12.03], [12.87, 10.84, 6.26], [6.27, 2.09, 2.35], [11.16, 4.3, 1.2], [7.75, 5.4, 6.86], [13.47, 1.8, 9.28], [5.62, 10.64, 2.62], [3.89, 3.49, 7.9], [2.67, 0.27, 6.17], [12.56, 12.93, 1.13], [4.91, 4.59, 0.42], [0.14, 1.29, 1.08], [6.56, 1.48, 8.38], [3.99, 10.16, 11.05], [10.48, 4.76, 8.75], [3.63, 8.13, 7.87], [14.1, 5.98, 14.33], [11.87, 8.99, 0.32], [1.38, 5.74, 7.18], [6.48, 14.37, 13.17], [2.66, 8.97, 3.85], [6.84, 8.83, 7.14], [5.77, 13.66, 7.47], [8.59, 11.66, 3.14], [14.31, 8.68, 8.48], [0.41, 4.24, 1.48], [2.14, 5.46, 2.8], [1.41, 2.21, 13.59], [1.29, 7.77, 11.57], [6.23, 13.25, 0.85], [1.82, 2.18, 7.54], [6.88, 3.48, 5.52], [13.37, 7.08, 5.55], [12.32, 7.42, 7.78], [0.5, 14.05, 11.75], [9.6, 2.0, 13.46], [0.76, 11.17, 12.69], [10.76, 9.52, 5.76], [0.16, 9.15, 6.04], [8.64, 8.98, 13.21], [3.66, 12.13, 3.15], [7.79, 0.04, 5.02], [0.56, 13.58, 3.68], [6.39, 11.88, 13.24], [10.27, 1.36, 8.28], [9.16, 5.6, 11.65], [8.62, 13.12, 9.85], [12.15, 9.28, 12.27]], "Se": [[0.06, 14.1, 9.41], [3.38, 6.51, 6.06], [4.73, 9.88, 6.6], [3.11, 6.15, 0.7], [8.88, 14.15, 13.41], [4.67, 2.13, 9.7], [4.81, 8.44, 2.74], [0.83, 5.49, 12.33], [12.7, 13.91, 3.36], [3.47, 13.63, 8.16], [5.73, 7.51, 8.85], [9.8, 13.48, 7.78], [8.91, 2.17, 5.39], [6.95, 7.1, 5.39], [3.87, 13.54, 1.18], [13.03, 10.74, 8.67], [13.8, 1.53, 12.53], [7.87, 0.88, 10.3], [0.49, 13.77, 6.09], [6.76, 11.35, 4.67], [4.02, 2.74, 1.67], [4.03, 11.54, 13.05], [6.96, 4.27, 3.26], [0.94, 7.55, 2.87], [7.71, 3.31, 14.2], [5.58, 0.78, 4.27], [12.94, 4.43, 2.85], [4.31, 3.76, 12.72], [3.68, 7.89, 11.92], [6.81, 5.99, 11.84], [12.42, 4.4, 13.62], [11.4, 1.34, 10.43], [10.12, 5.31, 6.43], [1.44, 1.3, 3.14], [10.69, 1.91, 1.11], [1.73, 10.76, 10.46], [2.01, 10.66, 2.28], [9.96, 10.06, 11.54], [9.68, 6.87, 9.69], [10.51, 11.58, 4.53], [8.94, 14.07, 2.98], [6.54, 12.15, 9.17], [11.68, 7.98, 4.13], [2.64, 0.59, 12.32], [13.16, 10.6, 1.53], [12.38, 1.57, 7.12], [0.52, 8.87, 13.57], [9.89, 6.93, 13.49], [12.95, 11.54, 12.12], [9.68, 9.91, 0.66], [0.33, 13.42, 0.51], [1.04, 3.72, 5.85], [12.83, 5.3, 8.75], [2.48, 4.98, 9.19]]}}, "density": {"method": "The volume that VASP's r²SCAN+rVV10 gave after the learned potential's quench.", "known_error": "It was about 4% under the measured density in 32 chalcogenide glasses and films.", "g_per_cm3": 4.29}, "thermal_conductivity": {"method": "Calculated by the harmonic theory of Allen and Feldman, in r²SCAN+rVV10 without spin, by our plane-wave PAW DFT code. That relaxed the cell's atoms again at its volume, to 0.003 eV/Å, and found its force constants by perturbation theory, at 300 eV and Γ. They were interpolated to 4×4×4 wavevectors, with the long-ranged forces of the Born charges. A mode's diffusivity sums its couplings to the others by the heat flux, and we gave that sum's delta function a Gaussian's standard deviation of 0.39 meV, which is four spacings of the lower half of the modes. The modes have Bose–Einstein statistics, and the structure is frozen at every temperature. Anharmonicity, the long free paths of sound waves, any electrons' heat and a film's interfaces are left out.", "known_error": "It usually reads low, and it failed its check on changes. For about 35 chalcogenide glasses and films at room temperature, it gave a median of about 0.75 of the measured value, and 0.6 to 1.15 for eight in ten. Most bulk selenides read about 0.7, as did Ge₂Sb₂Te₅, the best-measured film, while one laboratory's films and two Te-rich glasses mostly read high. It followed the changes among bulk Ge–Ga–Se glasses, but among like tellurides it did worse than assuming none. Other temperatures are unchecked, and many such glasses soften or crystallise below 600 K.", "cautions": ["Some of these results are doubtful; see the notes after them."], "at_300_k_w_per_m_k": 0.139, "along_x_y_and_z_at_300_k_w_per_m_k": [0.151, 0.136, 0.129], "by_temperature_w_per_m_k": {"100 K": 0.123, "150 K": 0.132, "200 K": 0.136, "250 K": 0.138, "300 K": 0.139, "400 K": 0.14, "500 K": 0.14, "600 K": 0.141}, "notes_on_the_results": {"cautions": ["In this cell, some interpolated modes away from Γ are imaginary, and are left out."]}}, "dielectric_response": {"method": "Perturbation theory in r²SCAN+rVV10 by our DFT code, on one shifted k-point, with the ions' part from the harmonic modes at Γ. One soft mode can dominate that part in a cell.", "known_error": "These weren't checked against measurements, and defect levels in a quenched cell's gap can inflate them. In 99 chalcogenide cells the electronic constant was a median 6% above that of a method in VASP, and the static one 9%.", "electronic_dielectric_constant": 8.11, "static_dielectric_constant": 10.4, "mean_born_charges_e": {"As": 1.28, "Se": -1.14}}, "run_times": ["r²SCAN+rVV10 relaxation, perturbation theory with a field and Allen–Feldman sums in our DFT code (102 atoms): 869 s on 16 vCPUs (AMD EPYC)."]}